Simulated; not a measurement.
{"series": "Core levels after adsorption of NMe3 on Ru(0001)", "what_changes": "how the surface is ended", "about": "These values are gathered from the members' own records, and the series may have further members that aren't given here. A pair of members is compared in the methods that have both. The methods disagree on it if two put it in opposite orders, each by more than any stated margin, and it's otherwise too close to tell if one is within that margin. Signs are counted likewise. A percentage is null where the mean size is within the margin. Agreement between methods doesn't show that they're right.", "quantities": [{"quantity": "N 1s binding energy from the Fermi level, in eV", "methods_and_checks": ["Plane-wave PAW DFT in VASP 6.6.1, as the difference of total energies with and without a core hole, corrected on a surface for the hole's periodic images. Each functional takes the same structure, which r²SCAN+rVV10 in our DFT code relaxed, mostly from a learned potential's proposal. Each element's binding energies are tied to one measured line, so the functionals' agreement on their size shows little, and it's their changes between members that test them. The runs have a frozen core, and on our test molecules r²SCAN's 2p shifts of Al, Si, P and S were on average 6 to 7% larger than all-electron PySCF's, by up to 0.6 eV, and some metals' were off by as large a share or more. A small shift whose initial- and final-state parts nearly cancel can be off by a larger one. A member with unlike atoms of an element gives the sort that its note names. Unless the quantity names an element, that atom can be of another element from one member to the next, as the one that binds comes first. Outside metals each face has its own zero, its vacuum level, so a change of binding energy between faces includes that of their potentials, and spectra wouldn't show it as it stands. Members can differ in their site and coverage, and their own records have the known errors."], "members": [{"member": "bare Ru(0001)", "note": "1s of N in NMe3, bonded to 3 C, and to Ru of the surface; its sort is unchecked against measurements", "r²SCAN": 400.14, "RPBE": 400.16, "PBEsol": 400.21}, {"member": "Ru(0001), with a quarter layer of O in hcp hollows (2×2)", "note": "1s of N in NMe3, bonded to 3 C, and to Ru of the surface; its sort is unchecked against measurements", "r²SCAN": 399.75, "RPBE": 399.81, "PBEsol": 399.88}], "agreement": {"margin": 0.1, "all methods": {"on_each_member's_sign": {"agree": 2, "disagree": 0}, "on_each_pair's_order": {"agree": 1, "disagree": 0}}, "RPBE against r²SCAN": {"on_each_member's_sign": {"agree": 2, "disagree": 0}, "on_each_pair's_order": {"agree": 1, "disagree": 0}, "mean_difference": 0.04, "mean_absolute_difference_as_percent_of_the_mean_size": 0.0, "mean_absolute_difference_in_changes_between_members_as_percent_of_their_mean_size": 10.3}, "PBEsol against r²SCAN": {"on_each_member's_sign": {"agree": 2, "disagree": 0}, "on_each_pair's_order": {"agree": 1, "disagree": 0}, "mean_difference": 0.1, "mean_absolute_difference_as_percent_of_the_mean_size": 0.0, "mean_absolute_difference_in_changes_between_members_as_percent_of_their_mean_size": 15.4}}}, {"quantity": "shift from free NMe3's N bonded to 3 C, in eV", "methods_and_checks": ["Plane-wave PAW DFT in VASP 6.6.1, as the difference of total energies with and without a core hole, corrected on a surface for the hole's periodic images. Each functional takes the same structure, which r²SCAN+rVV10 in our DFT code relaxed, mostly from a learned potential's proposal. Each element's binding energies are tied to one measured line, so the functionals' agreement on their size shows little, and it's their changes between members that test them. The runs have a frozen core, and on our test molecules r²SCAN's 2p shifts of Al, Si, P and S were on average 6 to 7% larger than all-electron PySCF's, by up to 0.6 eV, and some metals' were off by as large a share or more. A small shift whose initial- and final-state parts nearly cancel can be off by a larger one. A member with unlike atoms of an element gives the sort that its note names. Unless the quantity names an element, that atom can be of another element from one member to the next, as the one that binds comes first. Outside metals each face has its own zero, its vacuum level, so a change of binding energy between faces includes that of their potentials, and spectra wouldn't show it as it stands. Members can differ in their site and coverage, and their own records have the known errors."], "members": [{"member": "bare Ru(0001)", "note": "1s of N in NMe3, bonded to 3 C, and to Ru of the surface; counted from free NMe3's N bonded to 3 C; its sort is unchecked against measurements", "r²SCAN": 0.44, "RPBE": 0.29, "PBEsol": 0.47}, {"member": "Ru(0001), with a quarter layer of O in hcp hollows (2×2)", "note": "1s of N in NMe3, bonded to 3 C, and to Ru of the surface; counted from free NMe3's N bonded to 3 C; its sort is unchecked against measurements", "r²SCAN": 0.21, "RPBE": 0.1, "PBEsol": 0.27}], "agreement": {"margin": 0.1, "all methods": {"on_each_member's_sign": {"agree": 1, "disagree": 0, "too_close_to_tell": 1}, "on_each_pair's_order": {"agree": 1, "disagree": 0}}, "RPBE against r²SCAN": {"on_each_member's_sign": {"agree": 1, "disagree": 0, "too_close_to_tell": 1}, "on_each_pair's_order": {"agree": 1, "disagree": 0}, "mean_difference": -0.13, "mean_absolute_difference_as_percent_of_the_mean_size": 40.0, "mean_absolute_difference_in_changes_between_members_as_percent_of_their_mean_size": 17.4}, "PBEsol against r²SCAN": {"on_each_member's_sign": {"agree": 2, "disagree": 0}, "on_each_pair's_order": {"agree": 1, "disagree": 0}, "mean_difference": 0.045, "mean_absolute_difference_as_percent_of_the_mean_size": 13.8, "mean_absolute_difference_in_changes_between_members_as_percent_of_their_mean_size": 13.0}}}, {"quantity": "C 1s binding energy from the Fermi level, in eV", "methods_and_checks": ["Plane-wave PAW DFT in VASP 6.6.1, as the difference of total energies with and without a core hole, corrected on a surface for the hole's periodic images. Each functional takes the same structure, which r²SCAN+rVV10 in our DFT code relaxed, mostly from a learned potential's proposal. Each element's binding energies are tied to one measured line, so the functionals' agreement on their size shows little, and it's their changes between members that test them. The runs have a frozen core, and on our test molecules r²SCAN's 2p shifts of Al, Si, P and S were on average 6 to 7% larger than all-electron PySCF's, by up to 0.6 eV, and some metals' were off by as large a share or more. A small shift whose initial- and final-state parts nearly cancel can be off by a larger one. A member with unlike atoms of an element gives the sort that its note names. Unless the quantity names an element, that atom can be of another element from one member to the next, as the one that binds comes first. Outside metals each face has its own zero, its vacuum level, so a change of binding energy between faces includes that of their potentials, and spectra wouldn't show it as it stands. Members can differ in their site and coverage, and their own records have the known errors."], "members": [{"member": "bare Ru(0001)", "note": "1s of C in NMe3, bonded to 3 H and N; its sort is unchecked against measurements", "r²SCAN": 285.54, "RPBE": 285.49, "PBEsol": 285.39}, {"member": "Ru(0001), with a quarter layer of O in hcp hollows (2×2)", "note": "1s of C in NMe3, bonded to 3 H and N; its sort is unchecked against measurements", "r²SCAN": 285.31, "RPBE": 285.33, "PBEsol": 285.23}], "agreement": {"margin": 0.1, "all methods": {"on_each_member's_sign": {"agree": 2, "disagree": 0}, "on_each_pair's_order": {"agree": 1, "disagree": 0}}, "RPBE against r²SCAN": {"on_each_member's_sign": {"agree": 2, "disagree": 0}, "on_each_pair's_order": {"agree": 1, "disagree": 0}, "mean_difference": -0.015, "mean_absolute_difference_as_percent_of_the_mean_size": 0.0, "mean_absolute_difference_in_changes_between_members_as_percent_of_their_mean_size": 30.4}, "PBEsol against r²SCAN": {"on_each_member's_sign": {"agree": 2, "disagree": 0}, "on_each_pair's_order": {"agree": 1, "disagree": 0}, "mean_difference": -0.115, "mean_absolute_difference_as_percent_of_the_mean_size": 0.0, "mean_absolute_difference_in_changes_between_members_as_percent_of_their_mean_size": 30.4}}}, {"quantity": "shift from free NMe3's C bonded to 3 H and N, in eV", "methods_and_checks": ["Plane-wave PAW DFT in VASP 6.6.1, as the difference of total energies with and without a core hole, corrected on a surface for the hole's periodic images. Each functional takes the same structure, which r²SCAN+rVV10 in our DFT code relaxed, mostly from a learned potential's proposal. Each element's binding energies are tied to one measured line, so the functionals' agreement on their size shows little, and it's their changes between members that test them. The runs have a frozen core, and on our test molecules r²SCAN's 2p shifts of Al, Si, P and S were on average 6 to 7% larger than all-electron PySCF's, by up to 0.6 eV, and some metals' were off by as large a share or more. A small shift whose initial- and final-state parts nearly cancel can be off by a larger one. A member with unlike atoms of an element gives the sort that its note names. Unless the quantity names an element, that atom can be of another element from one member to the next, as the one that binds comes first. Outside metals each face has its own zero, its vacuum level, so a change of binding energy between faces includes that of their potentials, and spectra wouldn't show it as it stands. Members can differ in their site and coverage, and their own records have the known errors."], "members": [{"member": "bare Ru(0001)", "note": "1s of C in NMe3, bonded to 3 H and N; counted from free NMe3's C bonded to 3 H and N; its sort is unchecked against measurements", "r²SCAN": -0.68, "RPBE": -0.86, "PBEsol": -0.72}, {"member": "Ru(0001), with a quarter layer of O in hcp hollows (2×2)", "note": "1s of C in NMe3, bonded to 3 H and N; counted from free NMe3's C bonded to 3 H and N; its sort is unchecked against measurements", "r²SCAN": -0.75, "RPBE": -0.86, "PBEsol": -0.74}], "agreement": {"margin": 0.1, "all methods": {"on_each_member's_sign": {"agree": 2, "disagree": 0}, "on_each_pair's_order": {"agree": 0, "disagree": 0, "too_close_to_tell": 1}}, "RPBE against r²SCAN": {"on_each_member's_sign": {"agree": 2, "disagree": 0}, "on_each_pair's_order": {"agree": 0, "disagree": 0, "too_close_to_tell": 1}, "mean_difference": -0.145, "mean_absolute_difference_as_percent_of_the_mean_size": 20.3, "mean_absolute_difference_in_changes_between_members_as_percent_of_their_mean_size": null}, "PBEsol against r²SCAN": {"on_each_member's_sign": {"agree": 2, "disagree": 0}, "on_each_pair's_order": {"agree": 0, "disagree": 0, "too_close_to_tell": 1}, "mean_difference": -0.015, "mean_absolute_difference_as_percent_of_the_mean_size": 3.5, "mean_absolute_difference_in_changes_between_members_as_percent_of_their_mean_size": null}}}, {"quantity": "shift from the substrate's own line, of a surface atom that the species has changed, in eV", "methods_and_checks": ["Plane-wave PAW DFT in VASP 6.6.1, as the difference of total energies with and without a core hole, corrected on a surface for the hole's periodic images. Each functional takes the same structure, which r²SCAN+rVV10 in our DFT code relaxed, mostly from a learned potential's proposal. Each element's binding energies are tied to one measured line, so the functionals' agreement on their size shows little, and it's their changes between members that test them. The runs have a frozen core, and on our test molecules r²SCAN's 2p shifts of Al, Si, P and S were on average 6 to 7% larger than all-electron PySCF's, by up to 0.6 eV, and some metals' were off by as large a share or more. A small shift whose initial- and final-state parts nearly cancel can be off by a larger one. A member with unlike atoms of an element gives the sort that its note names. Unless the quantity names an element, that atom can be of another element from one member to the next, as the one that binds comes first. Outside metals each face has its own zero, its vacuum level, so a change of binding energy between faces includes that of their potentials, and spectra wouldn't show it as it stands. Members can differ in their site and coverage, and their own records have the known errors."], "members": [{"member": "bare Ru(0001)", "note": "3d5/2 of surface Ru bonded to 9 Ru, and to N of the species; its sort is unchecked against measurements", "r²SCAN": -0.2, "RPBE": -0.2, "PBEsol": -0.17}, {"member": "Ru(0001), with a quarter layer of O in hcp hollows (2×2)", "note": "3d5/2 of surface Ru bonded to 9 Ru, and to N of the species; its sort is unchecked against measurements", "r²SCAN": -0.38, "RPBE": -0.36, "PBEsol": -0.31}], "agreement": {"margin": 0.1, "all methods": {"on_each_member's_sign": {"agree": 2, "disagree": 0}, "on_each_pair's_order": {"agree": 1, "disagree": 0}}, "RPBE against r²SCAN": {"on_each_member's_sign": {"agree": 2, "disagree": 0}, "on_each_pair's_order": {"agree": 1, "disagree": 0}, "mean_difference": 0.01, "mean_absolute_difference_as_percent_of_the_mean_size": 3.4, "mean_absolute_difference_in_changes_between_members_as_percent_of_their_mean_size": 11.1}, "PBEsol against r²SCAN": {"on_each_member's_sign": {"agree": 2, "disagree": 0}, "on_each_pair's_order": {"agree": 1, "disagree": 0}, "mean_difference": 0.05, "mean_absolute_difference_as_percent_of_the_mean_size": 17.2, "mean_absolute_difference_in_changes_between_members_as_percent_of_their_mean_size": 22.2}}}]}